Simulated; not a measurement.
{"step": "SiHCl3* → SiCl3* + H*", "covered_by": "PF3*, 3 in the cell, or 2.9 a nm²", "face": "δ-Ni₂Si(100)", "about": "Part of a network of reactions for the thermal atomic layer deposition of Ni2Si on itself. The slab was cut from the crystal at rev-vdW-DF2's lattice (a = 5.016, b = 3.715, c = 7.040 Å), and is 6.9 Å thick, with its lowest 44% of atoms held and Ni outermost. In rev-vdW-DF2 it had the lowest surface energy, by only 1 to 3%, of 57 endings of 9 low-index faces that aren't polar, each in its smallest cell, at chemical potentials midway between those of the film's equilibria with its two neighbouring solids. In rev-vdW-DF2's tests of this slab with Cl, CO and an adatom, a finer k-mesh than the energies' moved an energy of adsorption by up to 0.007 eV (0.5%), a wider cell (where the site was the same) by 0.009 eV (0.7%), and more held layers by 0.07 eV (5.0%), where the percentages are of those energies' mean size. The film is taken to be this form of the crystal, though it may grow in another, or be amorphous.", "method": "Plane-wave PAW DFT in our DFT code. rev-vdW-DF2 made the structures and vibrations, from starts that learned potentials proposed, and r²SCAN+rVV10, optB88-vdW and RPBE are single points on those structures. optB88-vdW is close kin to rev-vdW-DF2, so their agreement shows little. RPBE has no dispersion, so it binds large fragments too weakly, to the slab and to each other. A star marks what is adsorbed. Energies are electronic, with no zero-point energy unless they say so. PET-MAD ran with D3 dispersion. The slab is Ni48Si24, with its lowest 32 atoms held, in a cell of 1.05 nm² by 25 Å, with a dipole correction. Its k-mesh is 2×2 shifted for structures and 3×3 for energies, which are extrapolated from a Gaussian smearing of 0.2 eV. Each energy had a search for lower electronic states. rev-vdW-DF2's also tested for a magnet, and the other methods have spin only where it found one. In a bond or a structure the slab's atoms are marked (s) and the layer's (l), and z is from the slab's highest atom under the layer alone. Atoms count as bonded within 1.22 times the sum of their covalent radii plus 0.1 Å, and hollows of different stacking aren't told apart. Wavenumbers are with the slab held still, so by the reduced mass the stretch of a bond to one of its atoms is too low, by up to about half where that atom is much the lighter. The layer is held still too, so the stretch of a heavy atom's bond to one of its light atoms can be several times too low. The layer's copies are spectators, and whatever the equation names is added to them. Every structure has that same count, which stay whole on the slab but are arranged anew, and its energy is taken against the layer alone, as its own search arranged it, which needn't be the lowest way. What is added can squeeze the spectators into the rest of a small cell, which can cost more than on a wide face at this coverage. Only a metal atom that is added, bare or in a complex, may bond to spectators, and not if one of its ligands is their like. Any other bond to one counts as another species, and so as another step. Whether such a layer would form, or last at a process's temperature, isn't tested here. Each reactant and product is at its lowest found, in a cell of its own with the whole layer. But SiHCl3* was sought by landing the free molecule, so a lower form may lie behind a barrier. A path may pass through such a form, and the values still count from the given one.", "the_layer_alone_in_rev-vdW-DF2": {"copies_by_their_bonds": {"P to 1 Ni": 3}}, "search": "The learned potential PET-MAD began 18 scans and 40 guesses with the bonds half made, tried tops in 64 further arrangements of the spectators, and refined the lowest. DFT tried 3 of its lowest paths, and a lower one may exist. Moves between sites, of the spectators too, are taken to be faster than the step.", "known_errors": ["Against 15 barriers of small molecules on Ru, Rh, Ir and NiAl, derived from measurements (three are those of functionals that match molecular beams, one of them RPBE), the mean absolute error was 0.41 eV (46% of the mean size) in rev-vdW-DF2, 0.50 (55%) in r²SCAN+rVV10, 0.35 (39%) in optB88-vdW and 0.16 (18%) in RPBE. On average rev-vdW-DF2 put the 7 from the gas 0.56 eV (77%) too low, the 5 splittings on the surface 0.29 eV (31%) too low and the 3 recombinations 0.28 eV (22%) too high. In rev-vdW-DF2, 29 differences between them of over 0.2 eV (0.87 on average) were 58% off, and 86% had the right sign. So rev-vdW-DF2 missed our pass mark (0.2 eV and 25%, with differences under 50% off and 85% right in sign). RPBE met it. Trends between faces are barely tested. No measured case had a halogen, a precursor or a large ligand, or was on Mo or a silicide.", "That check is of clean faces. Among spectators only two values were checked, water's binding among O on Ru and CO's barrier to burning among O on Rh (with 0.44 of a layer, against the measured 0.5), and the mean absolute error was 0.18 eV (20% of the mean size) in rev-vdW-DF2, 0.33 (37%) in r²SCAN+rVV10, 0.18 (21%) in optB88-vdW and 0.27 (30%) in RPBE. These are too few for a pass.", "A lower arrangement may exist. A fragment that is no step's reactant has seldom had such a start.", "Of 161 random states and tops on covered faces, a search twice as long from another seed found one lower by over 0.1 eV for 29 (18%), by 1.12 eV at most, and only a higher one for 25. It found one for 1 of the 2 that had none.", "In 14 random cases with no spin in the narrower cells, VASP's r²SCAN+rVV10 gave the saddles' heights over their two ends within 0.008 eV of this program's on average (1.0% of their mean size), and 0.04 eV at worst."], "outcome": "The top is a saddle that was converged on DFT's forces, with a negative curvature along its mode. DFT relaxations from its two sides gave the structures before and after it. Those could stop at 0.05 eV/Å, so either may be a shelf and no true minimum.", "top_above_the_reactants_eV": {"covered": {"rev-vdW-DF2": 0.04, "r²SCAN+rVV10": 0.05, "optB88-vdW": 0.05, "RPBE": 0.04, "range": "0.01 eV, of values near zero (0.01 eV without RPBE)"}, "clean": {"rev-vdW-DF2": 0.04, "r²SCAN+rVV10": 0.06, "optB88-vdW": 0.03, "RPBE": 0.06}}, "top_above_the_free_molecule_eV": {"covered": {"rev-vdW-DF2": -1.19, "r²SCAN+rVV10": -1.41, "optB88-vdW": -1.26, "RPBE": 0.21, "range": "1.62 eV, 159% of their mean size (0.22 eV without RPBE)", "signs": "differ, but only by RPBE's"}, "clean": {"rev-vdW-DF2": -1.53, "r²SCAN+rVV10": -1.75, "optB88-vdW": -1.48, "RPBE": -0.56}}, "top_above_the_products_eV": {"covered": {"rev-vdW-DF2": 0.57, "r²SCAN+rVV10": 0.65, "optB88-vdW": 0.54, "RPBE": 0.35, "range": "0.30 eV, 57% of their mean size (0.11 eV without RPBE)"}, "clean": {"rev-vdW-DF2": 0.29, "r²SCAN+rVV10": 0.28, "optB88-vdW": 0.27, "RPBE": 0.29}}, "reaction_energy_eV": {"covered": {"rev-vdW-DF2": -0.53, "r²SCAN+rVV10": -0.6, "optB88-vdW": -0.49, "RPBE": -0.31, "range": "0.29 eV, 60% of their mean size (0.11 eV without RPBE)", "signs": "agree"}, "clean": {"rev-vdW-DF2": -0.25, "r²SCAN+rVV10": -0.22, "optB88-vdW": -0.24, "RPBE": -0.23}}, "rise_of_the_top_from_the_clean_face_eV": {"rev-vdW-DF2": 0.34, "r²SCAN+rVV10": 0.34, "optB88-vdW": 0.22, "RPBE": 0.77, "range": "0.55 eV, 132% of their mean size (0.12 eV without RPBE)", "signs": "agree"}, "entrance": "PET-MAD pressed the molecule through the layer onto the slab and lifted it off in several ways, and DFT relaxed only the highest point of the lowest one or two, with the height of its centre held and springs that keep its bonds from stretching far, which can raise it. A point whose layer then moved by over 0.8 Å is passed over, so the easiest way in may be lower. It lay 6.3 Å from the slab, and at -0.14 eV against the free molecule in rev-vdW-DF2. So no clear barrier over the gas was seen, but the potential may hide one further in. The layer moved by up to 0.4 Å in that relaxation, so a point further in may lie higher.", "rates": {"about": "By transition-state theory, at kT/h over the highest in free energy of the top and the two sides, with no tunnelling, diffusion or count of equivalent paths. Where two fragments meet, a constant is per site, and is to be multiplied by both coverages. The adsorbate's atoms vibrate harmonically on a rigid slab, with imaginary modes and those under 50 cm⁻¹ raised to that, which understates the entropy of what is loosely bound. They leave out the layer's own vibrations and the entropy of its arrangements.", "°C": [200, 300, 400], "forward": {"rev-vdW-DF2_zero_point_change_to_the_top_eV": -0.04, "rev-vdW-DF2_prefactor_over_the_top_at_300_°C_per_s": "9.5e+12", "log10_rate_constant_per_s": {"rev-vdW-DF2": [12.9, 13.0, 13.0], "r²SCAN+rVV10": [12.8, 12.9, 13.0], "optB88-vdW": [12.9, 12.9, 13.0], "RPBE": [12.9, 13.0, 13.0], "range": [0.1, 0.1, 0.0], "range_without_RPBE": [0.1, 0.1, 0.0]}}, "backward": {"rev-vdW-DF2_zero_point_change_to_the_top_eV": -0.03, "rev-vdW-DF2_prefactor_over_the_top_at_300_°C_per_s": "1.2e+13", "log10_rate_constant_per_s": {"rev-vdW-DF2": [7.2, 8.3, 9.0], "r²SCAN+rVV10": [6.4, 7.6, 8.5], "optB88-vdW": [7.6, 8.6, 9.3], "RPBE": [9.5, 10.2, 10.7], "range": [3.1, 2.6, 2.2], "range_without_RPBE": [1.2, 1.0, 0.8]}}, "from_the_gas": {"about": "Of an ideal gas that is trapped at every collision, and then either leaves or takes this step, on 15 sites a nm². It assumes a free way to where the path begins, which may be a ready hole in the layer, so the real chance may be orders of magnitude lower.", "collisions_per_site_and_s_at_10_Pa": [6900.0, 6300.0, 5800.0], "log10_chance_per_collision_if_the_way_in_is_free": {"rev-vdW-DF2": [0.0, 0.0, 0.0], "r²SCAN+rVV10": [0.0, 0.0, 0.0], "optB88-vdW": [0.0, 0.0, 0.0], "RPBE": [-6.4, -5.9, -5.5], "range": [6.4, 5.9, 5.5], "range_without_RPBE": [0.0, 0.0, 0.0]}}}, "in_rev-vdW-DF2": {"apart": {"SiHCl3*": "Si to 1 Ni; H to 1 Ni; Cl to 1 Ni", "SiCl3*": "Cl to 1 Ni; Si to 1 Ni", "H*": "H to 2 Ni"}, "along_the_path": {"before": {"eV_against_the_top_on_the_structures_mesh": -0.04, "parting_Si2–H3_Å": 1.85, "bonded": "Si to 1 Ni; H to 1 Ni; Cl to 1 Ni"}, "top": {"eV_against_the_top_on_the_structures_mesh": 0.0, "parting_Si2–H3_Å": 2.12, "bonded": "Si to 1 Ni; H to 1 Ni; Cl to 1 Ni"}, "after": {"eV_against_the_top_on_the_structures_mesh": -0.34, "parting_Si2–H3_Å": 2.71, "bonded": "Si to 1 Ni; H to 2 Ni; Cl to 1 Ni"}}, "at_the_top": {"bonds_to_the_slab_Å": {"Si2–Ni(s)": [2.19], "H3–Ni(s)": [1.49], "Cl4–Ni(s)": [2.31]}, "own_bonds_Å": {"Cl1–Si2": 2.08, "Si2–Cl4": 2.2, "Si2–Cl5": 2.06}, "bader_charge_e": -0.11, "bader_charges_e": {"Cl1": -0.71, "Si2": 2.09, "H3": -0.14, "Cl4": -0.63, "Cl5": -0.71}, "work_function_eV": {"the_layer_alone": 5.45, "with_it": 5.65}, "wavenumbers_cm-1": "365i 38 69 81 109 115 165 183 204 270 380 414 501 533 1893", "to_the_nearest_spectators_Å": ["H3–F(l) 2.43", "Cl5–F(l) 2.99", "Cl4–F(l) 3.09"], "structure_Å": "Cl1 0.00 0.00 3.18; Si2 -1.15 -1.29 2.02; H3 0.67 -1.67 1.02; Cl4 -3.08 -0.23 2.08; Cl5 -1.60 -2.87 3.27; Ni(s) -0.41 -1.66 -0.01; Ni(s) -3.11 0.78 0.00; F(l) 2.41 -2.39 2.56; F(l) -0.91 -5.51 2.05; F(l) -5.53 1.59 2.57"}}, "notes": ["In RPBE the reactant lies above the free molecule at this structure, so barriers and rates from that state mean little there."], "doubts": ["Some of these results are doubtful; see the notes after them."], "notes_on_the_results": {"doubts": ["In rev-vdW-DF2 2 of 6 starts of SiHCl3* didn't stay as they were. The lowest of those became SiCl3* + H*, 0.12 eV below the given state, which may be short-lived.", "On PET-MAD 6 of 56 starts of SiHCl3* broke up, so it may split where it reaches the slab, as most of those starts put it in a ready hole in the layer. Its state is only the lowest that stayed whole.", "In rev-vdW-DF2 3 of 5 starts of SiHCl3* on the clean face didn't stay as they were. The lowest of those became SiCl3* + H*, 0.17 eV below the given state, which may be short-lived.", "On PET-MAD 28 of 112 starts of SiHCl3* on the clean face broke up, so it may split as it lands. Its state is only the lowest that stayed whole."]}, "run_times": ["a search for a fragment's layers with the learned potential PET-MAD (120 atoms): 4,139 s on 16 vCPUs (AMD EPYC).", "anneals by molecular dynamics, and relaxations with a learned potential, and not DFT (84 atoms): 119 s on one shared H100.", "relaxations with a learned potential, and not DFT (84 atoms): 1 s on one shared H100.", "rev-vdW-DF2 relaxation of a slab in our DFT code, 5 runs (84 atoms): 62 to 197 s each on 16 vCPUs (AMD EPYC).", "rev-vdW-DF2 single point on a slab in our DFT code, with a search for lower electronic states, 4 runs (84 to 89 atoms): 224 to 929 s each on 16 vCPUs (AMD EPYC, Intel Xeon).", "a search for a fragment's poses with the learned potential PET-MAD (77 atoms): 508 s on 16 vCPUs (AMD EPYC).", "a search for a step's saddles with the learned potential PET-MAD, 2 runs (77 to 89 atoms): 777 to 1,705 s each on 16 vCPUs (AMD EPYC).", "a search for a fragment's poses among spectators with the learned potential PET-MAD (89 atoms): 763 s on 16 vCPUs (AMD EPYC).", "rev-vdW-DF2 search for a saddle and its ends in our DFT code, with the learned potential PET-MAD choosing the steps (89 atoms): 1,909 s on 16 vCPUs (Intel Xeon).", "r²SCAN+rVV10 single point on a slab in our DFT code, with a search for lower electronic states, 2 runs (84 to 89 atoms): 128 to 157 s each on 16 vCPUs (AMD EPYC).", "optB88-vdW single point on a slab in our DFT code, with a search for lower electronic states, 2 runs (84 to 89 atoms): 67 to 151 s each on 16 vCPUs (AMD EPYC, Intel Xeon).", "RPBE single point on a slab in our DFT code, with a search for lower electronic states, 2 runs (84 to 89 atoms): 35 to 37 s each on 16 vCPUs (AMD EPYC).", "rev-vdW-DF2 force constants of an adsorbate by finite differences in our DFT code (89 atoms): 387 s on 16 vCPUs (AMD EPYC)."]}